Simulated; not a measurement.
{"formula": "AgCoScCl6", "space_group": "P-31c", "property": "relaxed structure and formation energy", "method": {"name": "r²SCAN+U (U = 2.3 eV on Co)", "program": "dft", "known_error": "On oxides and halides with a U in our tests, it missed measured formation enthalpies by 0.03 eV per atom and volumes by 1% on average. Its competing phases and elements may have used any of our builds. Put on one zero, their energies agreed within 0.13 meV per atom in nine of ten, but about one magnetic run in fifty ended in another state."}, "notes": ["A learned potential took the relaxation's first steps, and DFT finished it. No distortion of lower symmetry was looked for, except any that an order of spins or orbitals brings, so the crystal may be unstable against one.", "The hull is built from a list of measured and predicted phases of these elements, in the same method. Most of those were relaxed by a learned potential and then loosely by DFT, which in a few left the potential's cell as it was.", "The energies of the metals with a U, and of O₂, F₂ and Cl₂, each have a shift that is fitted to measured formation enthalpies.", "The formation energy is relative to fcc Ag, Co's fitted energy, hcp Sc (ferromagnetic in r²SCAN, unlike the real metal; the moments lower that metal by about 40 meV per Sc atom) and Cl₂'s fitted energy.", "Our list of phases has no other structure of this formula, so none was compared.", "In our tests on five chlorides and bromides, the gap in r²SCAN with a U was up to 1.5 eV too narrow.", "r²SCAN+U can choose the wrong magnetic order, or give one to a crystal that really has none."], "caution": "Some of these results are doubtful; see the notes after them.", "values": {"formation_energy_eV_per_atom": -1.565, "energy_above_hull_meV_per_atom": 12, "band_gap_eV": 2.59, "gap_is_direct": true, "least_direct_gap_eV": 2.59, "density_g_per_cm3": 3.39, "volume_Å3_per_atom": 23.13, "magnetic_order": "antiferromagnetic", "kind_of_order_is_decided_in_this_method": false, "net_moment_μB_per_formula_unit": 0.0, "dimensions_of_bonding": 3, "is_polar": false, "nearest_neighbours_Å": {"Co–Cl": 2.46, "Sc–Cl": 2.49, "Ag–Cl": 2.76}, "neighbours": {"Ag": "6 Cl at 2.76 Å [AgCl₆ octahedron]", "Co": "6 Cl at 2.46 Å [CoCl₆ octahedron, angles 85 to 93°]", "Sc": "6 Cl at 2.49 Å [ScCl₆ octahedron, angles 84 to 93°]", "Cl": "1 Co at 2.46 Å, 1 Sc at 2.49 Å and 1 Ag at 2.76 Å"}, "shortest_distances_of_other_pairs_Å": {"Co–Sc": 3.66}, "lowest_mixture_of_other_formulas": [{"formula": "ScCl3", "space_group": "R-3", "share_of_atoms": 0.444, "formation_energy_eV_per_atom": -2.428, "structure_is_from": "the Materials Project"}, {"formula": "CoCl2", "space_group": "R-3m", "share_of_atoms": 0.333, "formation_energy_eV_per_atom": -1.074, "structure_is_from": "the Materials Project"}, {"formula": "AgCl", "space_group": "Fm-3m", "share_of_atoms": 0.222, "formation_energy_eV_per_atom": -0.63, "structure_is_from": "the Materials Project"}], "energy_above_that_mixture_meV_per_atom": 12}, "structure": {"cell": {"a": 6.341, "c": 11.955}, "sites": [["Ag", "2b", 0, 0, 0], ["Co", "2c", "1/3", "2/3", 0.25], ["Sc", "2d", "2/3", "1/3", 0.25], ["Cl", "12i", 0.0041, 0.357, 0.1336]], "relaxed_in": "r²SCAN+U (U = 2.3 eV on Co)", "before_relaxation": {"source": "a calculated one from the Alexandria database", "space_group": "P-31c", "cell": {"a": 6.354, "c": 12.15}, "sites": [["Ag", "2b", 0, 0, 0], ["Co", "2c", "1/3", "2/3", 0.25], ["Sc", "2d", "2/3", "1/3", 0.25], ["Cl", "12i", 0.0066, 0.3592, 0.1354]]}}, "notes_on_the_results": {"notes": ["The lowest orders that were compared lie within 1 meV per magnetic atom of each other, so in this method the crystal would order only below about 10 K, if at all, unless other pairs of spins couple more strongly.", "Through its 6 Cl, Ag shares corners with 6 Co and 6 Sc. Through its 6 Cl, Co shares edges with 3 Sc, and corners with 6 Ag. Through its 6 Cl, Sc shares edges with 3 Co, and corners with 6 Ag.", "The magnetic order is undecided, since the lowest states are too close to rank with confidence.", "Occupations of the d shells' natural orbitals, out of 1 for each spin, with U = 2.3 eV on Co: Co, majority 1.00 × 5 and minority 0.99 × 2, 0.13 × 2, 0.03.", "The electrons with a U may settle in several states, and this is the lowest that a search found in this cell.", "The band gap is direct, at M. The valence bands are as high at a point near k = (0.33, 0.31, 0.3), to within 0.01 eV. Here k is in the reciprocal axes of the conventional cell."]}, "run_times": {"relaxation_and_ground_state": ["The learned potential PET-OMat, first guess at the structure, which DFT may not use (18 atoms): 13 s on 4 vCPUs (AMD EPYC).", "r²SCAN+U single point, 2 runs (18 atoms, 32 k-points, spin-polarised): 43 to 70 s each on 4 vCPUs (Intel Xeon).", "r²SCAN+U search for the lowest filling of the orbitals, 2 runs (18 atoms, 12 k-points, spin-polarised, light settings): 31 s to 2.3 min each on 4 vCPUs (Intel Xeon).", "r²SCAN+U single point, 8 runs: from 11 s (18 atoms, 18 k-points, light settings) to 43 s (36 atoms, 9 k-points, spin-polarised, light settings) on 4 vCPUs (Intel Xeon), summing to 2.9 min.", "r²SCAN+U single point, 5 runs (spin-polarised): from 11 s (36 atoms, 16 k-points, light settings) to 49 s (18 atoms, 144 k-points) on 16 vCPUs, summing to 2.0 min.", "r²SCAN+U relaxation (18 atoms, 32 k-points, spin-polarised, 6 steps): 20 s on 16 vCPUs (Intel Xeon).", "r²SCAN+U single point with band energies, 3 runs (18 atoms, 144 k-points, spin-polarised): from 18 s (bands at 33 k-points) to 51 s (bands at 39 k-points) on 16 vCPUs, summing to 2.0 min.", "Together these used 1.7 vCPU-hours."]}}